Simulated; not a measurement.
{"formula": "ScAg4", "space_group": "I4/m", "property": "surface energy and work function", "of": {"face": "(1 2 1)", "termination": "ScAg4, with ScAg4 at 2.39 Å beneath it as cut"}, "method": {"name": "r²SCAN on a slab", "program": "dft", "known_error": "In our r²SCAN tests, work functions were 0.2 eV too low on average and up to 0.7 (37 faces of 16 crystals), and five elements' mean surface energies within 21% of measurement; compounds' are untested."}, "notes": ["The surface stress is rough: in our test on one face of a metal, it went from 0.8 to 1.9 N/m with the mesh and the thickness.", "The cut breaks 24.2 Ag–Ag (2.91 to 2.96 Å) and 16.2 Sc–Ag (2.92 to 2.95 Å) bonds per nm², for the two new faces together.", "The slab is bare and stoichiometric. A learned potential (PET-OMat) chose its cut and starting positions, from which r²SCAN relaxed it. A reconstruction may have been missed, and no other thickness was tried."], "structure": {"cell": {"a": 6.604, "c": 4.069}, "sites": [["Sc", "2a", 0, 0, 0], ["Ag", "8h", 0.1997, 0.4003, 0]], "relaxed_in": "r²SCAN", "starting_structure": "a measured one from the Crystallography Open Database", "slab": {"atoms": 30, "thickness_A": 14.3, "surface_cell": {"a": 5.09, "b": 7.69, "gamma": 71.5}}}, "values": {"surface_energy_J_per_m2": 1.21, "work_function_eV": 4.21, "tensile_surface_stress_averaged_over_directions_N_per_m": 1.2, "outer_atoms_move_out_from_slab_middle_A": {"Ag": 0.0, "Sc": -0.03}}, "ground_state": {"method": "r²SCAN", "program": "dft", "energy_above_hull_meV_per_atom": 0, "magnetic_order": "none"}, "run_times": {"this_property": ["The learned potential PET-OMat, first guess at the structure, which DFT may not use (5 atoms): 7 s on 4 vCPUs (Intel Xeon).", "The learned potential PET-OMat, screening and relaxations of candidate slabs, 3 runs (at most 112 atoms): from 30 s (1 face) to 3.5 min (15 faces) on 16 vCPUs, summing to 4.6 min.", "r²SCAN relaxation in a fixed cell, 3 runs (cell with vacuum, 4 steps): from 22 s (15 atoms, 81 k-points) to 67 s (25 atoms, 64 k-points) on 16 vCPUs (Intel Xeon), summing to 2.4 min.", "r²SCAN single point, 4 runs: from 10 s (5 atoms, 14×14×14 k-mesh) to 83 s (30 atoms, 88 k-points, cell with vacuum) on 16 vCPUs (Intel Xeon), summing to 3.0 min.", "r²SCAN single point, 2 runs (5 atoms): 93 s (2,299 k-points) and 1.7 min (2,464 k-points) on 4 vCPUs (Intel Xeon).", "Together these used 2.9 vCPU-hours.", "These runs were for 3 cuts of its faces together."]}}